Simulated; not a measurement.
{"formula": "BaY2Te4", "space_group": "Pnma", "property": "point defect", "of": {"defect": "interstitial H"}, "method": {"name": "HSE06 supercell at one k-point, with the atoms held where r²SCAN+rVV10 left them after a search in PBEsol, and corrected for its size", "program": "VASP 6.6.1, with our DFT code for the band gap and the permittivities, and pydefect 0.10.1 for the correction", "known_error": "Hydrogen's levels were 0.09 eV from measured ones on average in eight semiconductors."}, "notes": ["Charges from +1 to −1 were calculated, in a supercell of 84 atoms whose images lie 13.4 Å apart. There, at one mean-value k-point, away from Γ, VASP relaxed eleven defect structures with PBEsol, and then, with r²SCAN+rVV10, the best at each charge that the defect held. A relaxation stops, often at its first step in the second functional, once it is predicted to gain under 4 meV more in the first or 8 meV in the second, and that gain is counted. One that runs out of steps may have up to 50 meV left. The size correction (after Kumagai and Oba) uses a static permittivity of 14.2 to 15.8 by axis.", "Only its likeliest places were calculated, so a lower one may have been missed. Only the nearest neighbours are listed, so longer bonds may be left out.", "The remaining notes are on the crystal's structure and ground state.", "Without spin–orbit coupling, a narrow gap in r²SCAN+rVV10 of a compound of Sb, Te, Hg or Tl can be too wide as well as too narrow.", "With spin–orbit coupling a gap in r²SCAN+rVV10 is usually too narrow, so it needn't be nearer the real one than the gap without."], "caution": "The crystal's structure or ground state is in some doubt; see the notes after the results.", "values": {"host_band_gap_eV": 1.41, "stable_charges": [1, -1], "transition_levels": [{"charges": "+1/-1", "above_valence_band_eV": 0.74, "below_conduction_band_eV": 0.67}]}, "structure": {"cell": {"a": 13.708, "b": 4.458, "c": 16.193}, "sites": [["Ba", "4c", 0.2385, 0.25, 0.1695], ["Y", "4c", 0.059, 0.25, 0.3906], ["Y", "4c", 0.0815, 0.25, 0.9036], ["Te", "4c", 0.0914, 0.25, 0.5765], ["Te", "4c", 0.2956, 0.25, 0.8387], ["Te", "4c", 0.3723, 0.25, 0.5292], ["Te", "4c", 0.4726, 0.25, 0.284]], "relaxed_in": "r²SCAN+rVV10", "starting_structure": "a measured one from the Crystallography Open Database"}, "ground_state": {"method": "r²SCAN+rVV10", "program": "our DFT code", "energy_above_hull_meV_per_atom": 0, "magnetic_order": "none"}, "notes_on_the_results": {"notes": ["VASP then ran HSE06 on four of the defect's structures and on the perfect cell, with the atoms held. Those are the states that were stable in r²SCAN or might become so, and the hybrid hasn't tested any other charge. The valence-band top is the perfect cell's highest level, moved by r²SCAN's step from its k-point to the true top, and the gap of 1.4 eV is HSE06's by our DFT code. These values leave out spin–orbit coupling, which narrows the ground state's gap by 0.20 eV.", "As the Fermi level rises through the gap, the defect's charge goes from +1 to −1. (+1/−1) lies 0.74 eV above the valence-band top and 0.67 eV below the conduction-band bottom. It takes more than one electron at once (negative U), and there the charge 0 lies 0.44 eV higher.", "Counting from the valence-band top, the study from r²SCAN+rVV10's energies, in the same gap, has (+1/−1) at 0.70 eV.", "At a charge of +1, it has 1 Te at 1.75 Å. At a charge of −1, it has 2 Y at 2.11 Å.", "The remaining notes are on the crystal's structure and ground state.", "The ground state's band edges weren't searched for again with spin–orbit coupling, so its gap with that may be too wide."]}, "run_times": {"this_property": ["Our DFT code, r²SCAN single point (28 atoms, 12 k-points): 37 s on 4 vCPUs (AMD EPYC).", "Our DFT code, r²SCAN single point (28 atoms, 60 k-points): 29 s on 16 vCPUs (AMD EPYC).", "Our DFT code, r²SCAN single point with band energies, 2 runs (28 atoms, 12 k-points): 16 s (bands at 7 k-points) and 62 s (bands at 76 k-points) on 16 vCPUs (AMD EPYC).", "Our DFT code, HSE06 single point with band energies (28 atoms, 6 k-points, bands at 2 k-points): 6.2 min on 32 vCPUs (Intel Xeon).", "Our DFT code, r²SCAN single point with band energies (28 atoms, 24 k-points, bands at 4 k-points): 62 s on 4 vCPUs (Intel Xeon Platinum 8259CL).", "Our DFT code, r²SCAN DFPT Γ-point phonons, permittivity and Born charges with their ground state (28 atoms, 24 k-points, further k-points of its own for the field's response): 13 s on one H100 GPU.", "pydefect, finite-size charge corrections, 20 runs: 2 to 5 s each on 4 vCPUs (AMD EPYC), summing to 60 s.", "Its runs, timed or not, include those on the perfect crystal, and the semilocal search for the defect's structures."]}}